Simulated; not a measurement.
{"formula": "Cs2RbScBi2", "space_group": "Ibam", "property": "orbital make-up of the electronic states", "method": {"name": "r²SCAN+rVV10, with Löwdin's projections of the states", "program": "our DFT code", "known_error": "In our tests on 61 crystals, our DFT code and VASP agreed within 0.05 eV on a centre and 1 point on a share nine times in ten, but another choice of orbitals often changes a share by 10 to 60% of itself, and typically moves a centre by 0.1 eV, or by 0.3 for an early metal's d and 0.7 for a metal's p."}, "notes": ["Our DFT code projects the states on free atoms' orbitals, made orthogonal by Löwdin's method, and our own script averages over energy, so counts and shares are approximate.", "A shell's centre is the mean energy of the middle 80% of its filled states, over all its element's atoms, and its marks are the means around their 10% and 90% points. Its count includes its share of the bonds, so a formally empty shell has one too.", "Energies are from the valence-band top, and states are counted down to −17 eV. A shell may have gaps between its marks, so its centre is a mean and needn't be a level. Weight in a distant band can pull a mark far out, and the centre too.", "The shares of the highest filled and the lowest empty state are means over any states that are degenerate with them. Those within 0.3 eV can differ, since a flatter band nearby can outweigh that state.", "The rest of the states lies in shells that aren't named, such as most elements' outer s, or in no orbital, as between the atoms. At the lowest empty state it is so large that the named shells are a poor description. Most metals' empty p shells aren't projected on, so their neighbours' counts and shares take in part of that weight.", "The empty d shell of Cs isn't projected on, so the other atoms' shares take in part of that weight.", "The d shell of Sc is wide enough to take in part of the neighbours' states, so its weight in the filled states can be too high.", "These states are calculated without spin–orbit coupling, which would split Bi 6p, Cs 5p and Rb 4p.", "The remaining notes are on the crystal's structure and ground state.", "Without spin–orbit coupling, the gap in r²SCAN+rVV10 of a compound of Pb, Bi or Po can be far wider than the real one, as it is in PbTe and Bi₂Te₃.", "With spin–orbit coupling a gap in r²SCAN+rVV10 is usually too narrow, so it needn't be nearer the real one than the gap without."], "values": {"filled_shells": {"Cs 5p": {"electrons_per_atom": 6.0, "centre_eV": -9.89, "lower_mark_eV": -10.2, "upper_mark_eV": -9.5}, "Rb 4p": {"electrons_per_atom": 6.0, "centre_eV": -12.41, "lower_mark_eV": -12.7, "upper_mark_eV": -12.2}, "Sc 3d": {"electrons_per_atom": 1.6, "centre_eV": -1.05, "lower_mark_eV": null, "upper_mark_eV": -0.7}, "Bi 6s": {"electrons_per_atom": 1.8, "centre_eV": -9.73, "lower_mark_eV": -10.3, "upper_mark_eV": -9.4}, "Bi 6p": {"electrons_per_atom": 4.5, "centre_eV": -1.12, "lower_mark_eV": -2.1, "upper_mark_eV": -0.6}}, "shares_within_0.3_eV_of_the_valence_band_top_percent": {"Bi 6p": 89, "Sc 3d": 3, "the rest": 8}, "shares_within_0.3_eV_of_the_conduction_band_bottom_percent": {"Sc 3d": 64, "Bi 6s": 3, "Bi 6p": 3, "the rest": 30}, "shares_of_the_highest_filled_state_percent": {"Bi 6p": 93, "the rest": 6}, "shares_of_the_lowest_empty_state_percent": {"Bi 6s": 18, "Sc 3d": 8, "the rest": 74}}, "structure": {"cell": {"a": 8.495, "b": 17.155, "c": 7.58}, "sites": [["Cs", "8j", 0.2497, 0.3213, 0], ["Rb", "4a", 0, 0, 0.25], ["Sc", "4b", 0.5, 0, 0.25], ["Bi", "8j", 0.1863, 0.5951, 0]], "relaxed_in": "r²SCAN+rVV10", "starting_structure": "a calculated one from the Alexandria database"}, "ground_state": {"method": "r²SCAN+rVV10", "program": "our DFT code", "energy_above_hull_meV_per_atom": 0, "magnetic_order": "none"}, "notes_on_the_results": {"notes": ["Part of Sc 3d lies far down, among the s bands, which pull its lower mark down to −4.4 eV, so that isn't given as a value.", "The highest energy at which Cs 5p holds most of the states is −9.62 eV, with no empty range between that and the next filled states. The highest energy at which Rb 4p holds most of the states is −12.12 eV, and the next band begins 1.60 eV above that."]}, "run_times": {"this_property": ["Our DFT code, r²SCAN+rVV10 single point with density of states (12 atoms, 5×5×5 k-mesh, 8×8×8 k-mesh for the density of states): 62 s on 16 vCPUs (Intel Xeon)."]}}